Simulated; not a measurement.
{"formula": "V2Ni3Si", "space_group": "R-3m", "property": "Bader charges", "method": {"name": "r²SCAN, with Bader's analysis of the density", "program": "our DFT code", "known_error": "In our tests on over 100 crystals, our DFT code's and VASP's mean charges of an element differed by 0.01 e in the median, and by about 0.3 e at most, in perchlorates, where our DFT code's match a calculation with all the electrons."}, "notes": ["A Bader charge is not an oxidation state: in a salt it's usually smaller, and in an alloy it also counts how the atoms share the space.", "Our own script averages the atoms' charges, and gives any maximum of the density on a bond between two like atoms of a non-metal or metalloid to those atoms.", "Electrons between the atoms, as in an electride, count as an atom's unless the density has a maximum there.", "The remaining notes are on the crystal's structure and ground state.", "r²SCAN can give a metal moments that are too large, or that the real one lacks, and can choose the wrong order.", "r²SCAN's large moments on V made several metals' volumes over 5% too large in our tests."], "structure": {"cell": {"a": 4.692, "c": 11.091}, "sites": [["V", "6c", 0, 0, 0.3772], ["Ni", "9d", 0.5, 0, 0.5], ["Si", "3a", 0, 0, 0]], "relaxed_in": "r²SCAN", "starting_structure": "a calculated one from the Alexandria database"}, "values": {"mean_charges_e": {"V": 1.03, "Ni": -0.7, "Si": 0.02}, "mean_basin_volumes_Å3": {"V": 10.6, "Ni": 12.4, "Si": 12.2}}, "ground_state": {"method": "r²SCAN", "program": "our DFT code", "energy_above_hull_meV_per_atom": 0, "magnetic_order": "antiferromagnetic"}, "run_times": {"this_property": ["Our DFT code, r²SCAN single point with Bader charges (12 atoms, 864 k-points, spin-polarised): 25 s on 16 vCPUs (AMD EPYC)."]}}